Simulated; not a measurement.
{"formula": "KCeSiS4", "space_group": "P2_1/m", "property": "band gap", "method": {"name": "HSE06, without phonons or spin–orbit coupling", "program": "dft", "known_error": "We have no test on such magnets, and in our tests on 44 magnetic insulators of 3d metals HSE06 missed the measured gap by 0.7 eV on average."}, "notes": ["Coordinates of k are in the reciprocal axes of the conventional cell.", "The remaining notes are on the crystal's structure and ground state.", "r²SCAN leaves the 4f electron of trivalent Ce at the Fermi level, which can make an insulator a metal. A partly filled 4f shell has several states in r²SCAN, and a calculation can end in one that is up to 0.1 eV per atom above the lowest.", "r²SCAN+rVV10 can choose the wrong magnetic order, or give one to a crystal that really has none."], "caution": "The crystal's structure or ground state is in some doubt; see the notes after the results.", "values": {"band_gap_eV": 3.29, "gap_type": "direct", "valence_top_at": "zone-boundary point k = (0.5, 0, 0)", "conduction_bottom_at": "zone-boundary point k = (0.5, 0, 0)", "least_direct_gap_eV": 3.29}, "measured": ["Measured: optical gap 2.68 eV (powder, diffuse reflectance)."], "structure": {"cell": {"a": 6.53, "b": 6.539, "c": 8.581, "beta": 107.59}, "sites": [["K", "2e", 0.2251, 0.25, 0.4336], ["Ce", "2e", 0.2651, 0.25, 0.9468], ["Si", "2e", 0.7112, 0.25, 0.8116], ["S", "2e", 0.8952, 0.25, 0.064], ["S", "2e", 0.9071, 0.25, 0.6575], ["S", "4f", 0.501, 0.0029, 0.2288]], "relaxed_in": "r²SCAN+rVV10", "starting_structure": "a measured one from the Crystallography Open Database"}, "ground_state": {"method": "r²SCAN+rVV10", "program": "dft", "energy_above_hull_meV_per_atom": 0, "band_gap_eV": 0.84, "magnetic_order": "ferromagnetic", "kind_of_order_is_decided_in_this_method": false}, "notes_on_the_results": {"notes": ["Both edges belong to the majority spin.", "The remaining notes are on the crystal's structure and ground state.", "The magnetic order is undecided, since the lowest states are too close to rank with confidence."]}, "run_times": {"this_property": ["HSE06 single point with band energies (14 atoms, 24 k-points, bands at 6 k-points, spin-polarised): 3.9 min on 16 vCPUs (AMD EPYC)."]}}